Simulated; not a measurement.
{"formula": "Y2Ti2O5Te2", "space_group": "I4/mmm", "property": "Bader charges", "method": {"name": "r²SCAN+rVV10, with Bader's analysis of the density", "program": "our DFT code", "known_error": "In our tests on over 100 crystals, our DFT code's and VASP's mean charges of an element differed by 0.01 e in the median, and by about 0.3 e at most, in perchlorates, where our DFT code's match a calculation with all the electrons."}, "notes": ["Sites are numbered by element in the order of the structure's list, and are given only where an element's atoms differ by 0.05 e or more.", "A Bader charge is not an oxidation state: in a salt it's usually smaller, and in an alloy it also counts how the atoms share the space.", "Our own script averages the atoms' charges, and gives any maximum of the density on a bond between two like atoms of a non-metal or metalloid to those atoms.", "Electrons between the atoms, as in an electride, count as an atom's unless the density has a maximum there.", "The values leave out spin–orbit coupling."], "caution": "The crystal's structure or ground state is in some doubt; see the notes after the results.", "values": {"mean_charges_e": {"Y": 2.0, "Ti": 2.28, "O": -1.27, "Te": -1.1}, "charges_of_unlike_sites_e": {"O1": -1.09, "O2": -1.32}, "mean_basin_volumes_Å3": {"Y": 13.5, "Ti": 7.6, "O": 14.9, "Te": 38.6}}, "structure": {"cell": {"a": 3.832, "c": 26.764}, "sites": [["Y", "4e", 0, 0, 0.3633], ["Ti", "4e", 0, 0, 0.0671], ["O", "2a", 0, 0, 0], ["O", "8g", 0, 0.5, 0.0836], ["Te", "4e", 0, 0, 0.1928]], "relaxed_in": "r²SCAN+rVV10", "starting_structure": "a calculated one from the Alexandria database"}, "ground_state": {"method": "r²SCAN+rVV10", "program": "our DFT code", "energy_above_hull_meV_per_atom": 56, "magnetic_order": "none"}, "notes_on_the_results": {"notes": ["The remaining notes are on the crystal's structure and ground state.", "The ground state's bands, in r²SCAN+rVV10, touch or overlap only slightly, and that functional can close a real gap."]}, "run_times": {"this_property": ["Our DFT code, r²SCAN+rVV10 single point with Bader charges (11 atoms, 484 k-points): 32 s on 4 vCPUs (AMD EPYC)."]}}